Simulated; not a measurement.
{"formula": "TlCaCo2Cl8", "space_group": "P-1", "property": "a calculation that gave no result", "of": {"calculation": "a core-hole calculation", "settings": {"element": "Co", "functional": "r2scan+u"}}, "method": {"name": "a core-hole calculation in r²SCAN+U, for the crystal as relaxed in r²SCAN+U+rVV10 (U = 2.3 eV on Co)", "program": "dft"}, "notes": ["The remaining notes are on the crystal's structure and ground state.", "In our tests on five chlorides and bromides, the gap in r²SCAN with a U was up to 1.5 eV too narrow.", "r²SCAN+U+rVV10 can choose the wrong magnetic order, or give one to a crystal that really has none."], "caution": "The crystal's structure or ground state is in some doubt; see the notes after the results.", "structure": {"cell": {"a": 6.291, "b": 6.373, "c": 9.525, "alpha": 71.59, "beta": 72.47, "gamma": 60.49}, "sites": [["Tl", "1a", 0, 0, 0], ["Ca", "1h", 0.5, 0.5, 0.5], ["Co", "2i", 0.2515, 0.2471, 0.2431], ["Cl", "2i", 0.1031, 0.7901, 0.6809], ["Cl", "2i", 0.2013, 0.5749, 0.3142], ["Cl", "2i", 0.3474, 0.303, 0.9965], ["Cl", "2i", 0.4321, 0.0998, 0.672]], "relaxed_in": "r²SCAN+U+rVV10 (U = 2.3 eV on Co)", "starting_structure": "a calculated one from the Alexandria database"}, "ground_state": {"method": "r²SCAN+U+rVV10", "program": "dft", "energy_above_hull_meV_per_atom": 129, "magnetic_order": "antiferromagnetic", "kind_of_order_is_decided_in_this_method": false}, "notes_on_the_results": {"notes": ["The DFT code gave no binding energy, since with the hole the supercell's moments or occupations changed by more than it allows for a hole.", "The remaining notes are on the crystal's structure and ground state.", "The crystal's relaxation began in space group R-3 with 12 atoms in the primitive cell, and didn't keep that symmetry.", "The magnetic order is undecided, since the lowest states are too close to rank with confidence."]}, "run_times": {"this_calculation": ["r²SCAN+U single point (24 atoms, 16 k-points, spin-polarised): 18 s on 16 vCPUs (Intel Xeon).", "PBEsol+U DFPT permittivity and Born charges with their ground state (24 atoms, 72 k-points, 160-point k-mesh for the density and further k-points of its own for the field's response, spin-polarised): 17 min on 32 vCPUs (Intel Xeon).", "pydefect, image-charge correction: 2 s on 4 vCPUs (AMD EPYC).", "r²SCAN+U ΔSCF core-level binding energy from a ground state and a core-hole run, with its final state rejected (48 atoms, 8 k-points, spin-polarised): 19 min on 16 vCPUs (Intel Xeon).", "Together these used 14 vCPU-hours."]}}